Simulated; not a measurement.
{"fragment": "CO2", "formula": "CO2", "covered_by": "CO*, 10 in the cell, or 9.1 a nm²", "face": "Ir(211)", "about": "Part of a network of reactions for the thermal atomic layer deposition of Ir on itself. The slab was cut from the crystal at rev-vdW-DF2's lattice (a = 3.859 Å), and is 8.5 Å thick, with its lowest 50% of atoms held. It has (111) terraces three atoms wide, between (100) steps. In rev-vdW-DF2's tests of this slab with Cl, CO and an adatom, a finer k-mesh than the energies' moved an energy of adsorption by up to 0.008 eV (0.4%), a wider cell (where the site was the same) by 0.009 eV (0.5%), and more held layers by 0.02 eV (1.2%), where the percentages are of those energies' mean size.", "method": "Plane-wave PAW DFT in our DFT code. rev-vdW-DF2 made the structures and vibrations, from starts that learned potentials proposed, and r²SCAN+rVV10, optB88-vdW and RPBE are single points on those structures. optB88-vdW is close kin to rev-vdW-DF2, so their agreement shows little. RPBE has no dispersion, so it binds large fragments too weakly, to the slab and to each other. A star marks what is adsorbed. Energies are electronic, with no zero-point energy unless they say so. PET-MAD ran with D3 dispersion. The slab is Ir72, with its lowest 36 atoms held, in a cell of 1.09 nm² by 27.5 Å, with a dipole correction. Its k-mesh is 2×2 shifted for structures and 3×3 shifted for energies, which are extrapolated from a Gaussian smearing of 0.2 eV. Each energy had a search for lower electronic states. rev-vdW-DF2's also tested for a magnet, and the other methods have spin only where it found one. In a bond or a structure the slab's atoms are marked (s) and the layer's (l), and z is from the slab's highest atom under the layer alone. Atoms count as bonded within 1.22 times the sum of their covalent radii plus 0.1 Å, and hollows of different stacking aren't told apart. Wavenumbers are with the slab held still, so by the reduced mass the stretch of a bond to one of its atoms is too low, by up to about half where that atom is much the lighter. The layer is held still too, so the stretch of a heavy atom's bond to one of its light atoms can be several times too low. The layer's copies are spectators, and whatever the equation names is added to them. Every structure has that same count, which stay whole on the slab but are arranged anew, and its energy is taken against the layer alone, as its own search arranged it, which needn't be the lowest way. What is added can squeeze the spectators into the rest of a small cell, which can cost more than on a wide face at this coverage. Only a metal atom that is added, bare or in a complex, may bond to spectators, and not if one of its ligands is their like. Any other bond to one counts as another species, and so as another step. Whether such a layer would form, or last at a process's temperature, isn't tested here.", "the_layer_alone_in_rev-vdW-DF2": {"copies_by_their_bonds": {"C to 1 Ir": 10}}, "known_errors": ["Against 9 binding energies of H, O and small molecules on Ru, Rh and Ir, derived from measurements, the mean absolute error was 0.33 eV (29% of the mean size) in rev-vdW-DF2, 0.49 (43%) in r²SCAN+rVV10, 0.33 (29%) in optB88-vdW and 0.29 (25%) in RPBE. In rev-vdW-DF2, all of them were too strong. RPBE's error is mostly that of NH₃ and two alkanes, which it binds too weakly or not at all. In rev-vdW-DF2, 7 differences between them of over 0.2 eV (0.61 on average) were 25% off, and 100% had the right sign. So rev-vdW-DF2 missed our pass mark (0.2 eV and 25%, with differences under 50% off and 85% right in sign). Trends between faces are barely tested. No measured case had a halogen, a precursor or a large ligand, or was on Mo or a compound.", "That check is of clean faces. Among spectators only two values were checked, water's binding among O on Ru and CO's barrier to burning among O on Rh (with 0.44 of a layer, against the measured 0.5), and the mean absolute error was 0.18 eV (20% of the mean size) in rev-vdW-DF2, 0.33 (37%) in r²SCAN+rVV10, 0.18 (21%) in optB88-vdW and 0.27 (30%) in RPBE. These are too few for a pass.", "A lower arrangement may exist. A fragment that is no step's reactant has seldom had such a start.", "Of 161 random states and tops on covered faces, a search twice as long from another seed found one lower by over 0.1 eV for 29 (18%), by 1.12 eV at most, and only a higher one for 25. It found one for 1 of the 2 that had none.", "In 14 random cases with no spin in the narrower cells, VASP's r²SCAN+rVV10 gave the saddles' heights over their two ends within 0.008 eV of this program's on average (1.0% of their mean size), and 0.04 eV at worst."], "search": "The learned potential PET-MAD relaxed 68 starts, and then 32 changes to the lowest. Another learned potential relaxed the lowest again. DFT relaxed 5 of the proposed structures.", "reaction": "CO2(g) → CO2*", "its_energy_eV": {"covered": {"rev-vdW-DF2": -0.18, "r²SCAN+rVV10": -0.29, "optB88-vdW": -0.29, "RPBE": 0.28, "range": "0.57 eV, 219% of their mean size (0.11 eV without RPBE)", "signs": "differ, but only by RPBE's"}, "clean": {"rev-vdW-DF2": -0.62, "r²SCAN+rVV10": -0.79, "optB88-vdW": -0.61, "RPBE": -0.07}}, "rise_from_the_clean_face_eV": {"rev-vdW-DF2": 0.44, "r²SCAN+rVV10": 0.51, "optB88-vdW": 0.33, "RPBE": 0.35, "range": "0.18 eV, 44% of their mean size (0.18 eV without RPBE)", "signs": "agree"}, "in_rev-vdW-DF2": {"bonded": "it lies clear of the slab", "bonded_on_the_clean_face": "C to 1 Ir; O to 1 Ir", "bonds_to_the_slab_Å": "none, and the nearest contact is 3.55 Å", "own_bonds_Å": {"O1–C2": 1.17, "C2–O3": 1.17}, "bader_charge_e": -0.01, "bader_charges_e": {"O1": -1.07, "C2": 2.18, "O3": -1.12}, "work_function_eV": {"the_layer_alone": 6.43, "with_it": 6.46}, "wavenumbers_cm-1": "21 29 37 85 150 633 634 1320 2352", "to_the_nearest_spectators_Å": ["O3–O(l) 2.82", "O3–O(l) 2.86", "C2–O(l) 3.12"], "structure_Å": "O1 0.00 0.00 4.84; C2 0.05 0.00 3.68; O3 0.11 0.01 2.51; O(l) 2.48 -1.49 2.26; O(l) -2.09 1.81 2.16; O(l) -2.72 -1.25 2.97"}, "notes": ["CO2* is bound differently on the clean face (C to 1 Ir; O to 1 Ir), so the two faces' values are of unlike states."], "run_times": ["a search for a fragment's layers with the learned potential PET-MAD (116 atoms): 2,679 s on 16 vCPUs (AMD EPYC).", "anneals by molecular dynamics, and relaxations with a learned potential, and not DFT (92 atoms): 145 s on one shared H100.", "relaxations with a learned potential, and not DFT, 2 runs (92 to 95 atoms): 2 s each on one shared H100.", "rev-vdW-DF2 relaxation of a slab in our DFT code, 9 runs (92 to 95 atoms): 121 to 552 s each on 16 vCPUs (AMD EPYC, Intel Xeon).", "rev-vdW-DF2 single point on a slab in our DFT code, with a search for lower electronic states, 4 runs (92 to 95 atoms): 75 to 515 s each on 16 vCPUs (AMD EPYC, Intel Xeon).", "a search for a fragment's poses with the learned potential PET-MAD (75 atoms): 327 s on 16 vCPUs (AMD EPYC).", "a search for a fragment's poses among spectators with the learned potential PET-MAD (95 atoms): 376 s on 16 vCPUs (AMD EPYC).", "r²SCAN+rVV10 single point on a slab in our DFT code, with a search for lower electronic states, 2 runs (92 to 95 atoms): 442 to 458 s each on 16 vCPUs (Intel Xeon).", "optB88-vdW single point on a slab in our DFT code, with a search for lower electronic states, 2 runs (92 to 95 atoms): 81 to 114 s each on 16 vCPUs (Intel Xeon).", "RPBE single point on a slab in our DFT code, with a search for lower electronic states, 2 runs (92 to 95 atoms): 48 to 50 s each on 16 vCPUs (AMD EPYC).", "rev-vdW-DF2 force constants of an adsorbate by finite differences in our DFT code (95 atoms): 378 s on 16 vCPUs (AMD EPYC)."]}